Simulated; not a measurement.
{"formula": "MoPd6Au", "space_group": "P4/mmm", "property": "plasma frequency and Fermi velocity", "method": {"name": "r²SCAN", "program": "The DFT code and BoltzTraP2 26.3.1", "known_error": "In our tests on 28 metals, its plasma frequencies missed the measured ones by 13% in the median and were mostly too high, most of all in the magnets Fe and FeSn, at 1.7 and 2.6 times the measured."}, "notes": ["BoltzTraP2 interpolated the bands from 1391 irreducible k-points. The sums over the Fermi surface are at 300 K, without spin–orbit coupling. The plasma frequency is Drude's, unscreened. All electrons are taken to have one mean free path λ, which isn't calculated. Correlations that make electrons heavier are left out.", "These are the figures of the magnetic order that is given, and can change much with that order."], "caution": "The crystal's structure or ground state is in some doubt; see the notes after the results.", "values": {"plasma_frequency_eV": 3.37, "rms_fermi_velocity_1e5_m_per_s": 3.9, "resistivity_times_mean_free_path_1e-16_ohm_m2": 19.1, "lowest_plasma_frequency_eV": 1.97, "highest_plasma_frequency_eV": 3.89, "resistivity_times_mean_free_path_along_best_axis_1e-16_ohm_m2": 14.2, "resistivity_times_mean_free_path_along_worst_axis_1e-16_ohm_m2": 63.4}, "structure": {"cell": {"a": 3.926, "c": 7.889}, "sites": [["Mo", "1a", 0, 0, 0], ["Pd", "1c", 0.5, 0.5, 0], ["Pd", "1d", 0.5, 0.5, 0.5], ["Pd", "4i", 0, 0.5, 0.2372], ["Au", "1b", 0, 0, 0.5]], "relaxed_in": "r²SCAN", "starting_structure": "a calculated one from the Alexandria database"}, "ground_state": {"method": "r²SCAN", "program": "dft", "energy_above_hull_meV_per_atom": 0, "magnetic_order": "antiferromagnetic", "kind_of_order_is_decided_in_this_method": false}, "notes_on_the_results": {"notes": ["The plasma frequency is 3.89 eV in the ab plane and 1.97 along c, with a root mean square of 3.37. On their own k-mesh, these sums have 0.44 states per eV and atom at the Fermi level.", "The resistivity times λ is 14.2 × 10⁻¹⁶ Ω m² in the ab plane and 63.4 along c, with a harmonic mean of 19.1.", "The remaining notes are on the crystal's structure and ground state.", "The magnetic order is undecided, since the lowest states are too close to rank with confidence. DFT often gives a metal weak moments that the real one lacks, so this one's may not be real."]}, "run_times": {"this_property": ["r²SCAN single point with band energies, 19 runs (16 atoms, 400 k-points, spin-polarised): from 30 s (bands at 38 k-points) to 73 s (bands at 232 k-points) on 16 vCPUs (AMD EPYC), summing to 18 min.", "BoltzTraP2, band interpolation and Boltzmann transport, 5 runs (16 atoms, 32 bands): from 6 s (38 irreducible k-points) to 26 s (1,391 irreducible k-points) on 4 vCPUs (AMD EPYC), summing to 60 s.", "Together these used 4.9 vCPU-hours."]}}